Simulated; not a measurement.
{"film": "amorphous In–Ga–Zn oxide (In:Ga:Zn = 3:1:1)", "defect": "an oxygen vacancy", "method": "Plane-wave PAW DFT in VASP 6.6.1, with the potentials In_d, Ga_d_GW, Zn, O and H, at 450 eV, in a periodic amorphous cell of about 72 metal atoms, made self-consistent at the one k-point (¼, ¼, ¼). Each run begins with a rough one in PBEsol, which in a charged cell gives a BRMIX warning, as it starts from neutral atoms. Every run is a single point at a structure that r²SCAN relaxed in our DFT code, in a cell that a learned potential had quenched. A defect's structure is a minimum from a search about one site. It needn't be the lowest there, nor its charge the stable one. The cell has one defect for about 100 O, and a uniform background cancels any charge. Its O are matched to the perfect film's by the least movement, which also names any vacant site, and a distance from the defect is from the nearest of that site and its H. The O K edge is the absorption of X-rays by one O's 1s electron, in the dipole approximation, as the mean of three polarisations. The cell is made self-consistent, without spin, with a whole 1s electron or half of one taken from that O and from the cell, in the meta-GGA r²SCAN or LAK. With that density held, the empty levels are found at four special k-points. A line's energy is its level, plus the cost in total energy of the whole hole in the same functional, plus one constant for each method, which puts crystalline ZnO's highest peak at 537.6 eV, the median of seven published spectra, which span 1.1 eV. Lines are Gaussians, 1 eV wide at half height, and there are no vibrations or excitations of a second electron. Everything is for 528 to 548 eV. The edge is where the cross-section first reaches 0.25 Mb, the mean energy is weighted by it, and a peak is a maximum that stands out by 3% of the highest. An initial-state shift is the depth of r²SCAN's 1s level with no hole, less the mean in the perfect cell. For that, the levels of the half of the atoms that lie furthest from the defect are aligned with the perfect cell's. The O is the hydroxyl's, or at a vacancy the one within 4 Å whose level the vacancy changes most, up or down. It's compared with the O at the same site of the perfect film. A film's spectrum would be the mean over all its O. In, Ga and Zn count as bonded to O within 2.65, 2.35 and 2.5 Å, and to H within 2.45, 2.2 and 2.25, and H to O within 1.3.", "film's_making": "The film is modelled by 8 cubic, periodic and stoichiometric cells of 168 atoms, with no surface and no hydrogen of their own. A learned potential cooled each from a melt, at 10 K/ps from 1,900 to 700 K, at no pressure. r²SCAN relaxed the cells to zero pressure, though a cube keeps a shear stress of about 1 GPa, and aged them: it put a vacancy (neutral, and +2) or a proton at each O, or a hydride beside each metal atom, relaxed, undid that and relaxed again, and kept any form that was over 0.04 eV lower with no O–O or metal–metal bond. A wider search can still find lower ones. A sputtered or ALD film isn't made so, and its structure may differ.", "known_errors": "At three sites in r²SCAN with a whole hole, a 3×3×3 mesh in place of the four k-points changed the cross-section by 1% on average, and moved the edge and peaks by at most 0.1 eV, though a faint peak can come or go. No larger cell was tried, and no second code has repeated a spectrum.", "lab_check": "Six measured peaks of crystalline β-Ga₂O₃, In₂O₃ and Mg(OH)₂ were compared with our nearest ones. On the scale that we had fixed beforehand, from the highest peaks of ZnO and MgO, r²SCAN's with a whole hole were 1.0 eV off on average, or 30% of the peaks' spacing, which misses our bar of 15%. That matched different peaks of MgO, so after seeing the spectra we set the scale here on ZnO alone. On it the miss is 0.5 eV (15%) with a whole hole in either functional, which is no fresh test. Half a hole does as well on the oxides, but gives no separate first peak in the hydroxide. The heights weren't checked, and we found no measured spectrum of a film like these or of a defect.", "series": "O K edges: oxygen vacancies in amorphous In–Ga–Zn oxide (In:Ga:Zn = 3:1:1)", "cell": {"name": "cell 1, site 124", "atoms_with_no_defect": "In42 Ga14 Zn14 O98", "side_Å": 13.01, "film's_density_g/cm³": 6.27}, "charge": "0", "metals_about_the_vacant_site_in_the_perfect_film": "In3", "atoms_within_4_Å_of_the_defect_or_described_below,_by_their_numbers_in_this_cell,_xyz_in_Å": "the vacant site: 0.00 0.00 0.00; In 25: 1.16 -0.09 -1.29; In 21: -1.60 0.28 -1.08; O 105: 1.18 1.35 1.65; In 7: 1.58 -0.60 2.01; O 78: 2.67 -0.93 0.18; O 70: -0.11 -2.79 -0.85; O 76: -2.82 -1.42 -0.34; Zn 59: -1.64 -2.81 0.27; O 162: 2.64 1.55 -1.16; O 146: -1.45 -1.19 -2.69; O 141: -1.54 2.20 1.92; O 106: 1.57 -1.68 -2.68; In 24: 2.29 2.74 0.61; O 121: 1.22 0.93 -3.32; O 158: -1.87 1.74 -2.67; Ga 45: -0.11 -2.57 -2.75; O 156: 0.19 -0.74 3.68; O 113: -3.47 1.41 -0.41; In 22: -3.21 1.03 1.89; In 31: 0.21 2.54 3.08", "O": "atom 121", "is": "the most changed O within 4 Å", "neighbours_(and_how_many_O_each_metal_has)": "In at 2.12 Å (6 O), In at 2.14 Å (6 O), In at 2.18 Å (5 O), In at 2.28 Å (4 O)", "from_the_defect_Å": 3.66, "in_the_perfect_film": "In at 2.14 Å (6 O), In at 2.18 Å (5 O), In at 2.18 Å (6 O), In at 2.21 Å (5 O)", "moved_from_there_Å": 0.1, "initial-state_shift_in_r²SCAN_eV": -0.25, "of_which_the_change_from_the_perfect_film_eV": -0.25, "absorption_in_the_perfect_film": {"cross-section_in_Mb_at_every_0.5_eV_from_528_eV": {"r²SCAN, whole hole": "0.00 0.00 0.00 0.00 0.00 0.02 0.07 0.19 0.44 0.81 1.05 1.03 0.87 0.68 0.63 0.59 0.50 0.49 0.54 0.58 0.62 0.70 0.74 0.72 0.69 0.63 0.59 0.57 0.49 0.39 0.33 0.33 0.34 0.34 0.34 0.36 0.36 0.34 0.31 0.30 0.32", "r²SCAN, half a hole": "0.00 0.00 0.00 0.00 0.02 0.06 0.13 0.25 0.49 0.78 1.00 1.11 1.00 0.83 0.77 0.66 0.57 0.57 0.62 0.65 0.72 0.83 0.88 0.87 0.83 0.81 0.80 0.72 0.58 0.46 0.42 0.41 0.41 0.41 0.42 0.43 0.41 0.36 0.34 0.35 0.35", "LAK, whole hole": "0.00 0.00 0.00 0.00 0.00 0.02 0.07 0.20 0.45 0.79 1.00 0.98 0.85 0.70 0.64 0.58 0.48 0.47 0.51 0.56 0.59 0.66 0.70 0.68 0.66 0.61 0.57 0.55 0.47 0.40 0.34 0.34 0.34 0.33 0.34 0.36 0.36 0.33 0.30 0.30 0.32"}, "peaks_in_eV_(and_Mb)": {"r²SCAN, whole hole": "533.2 (1.06), 538.9 (0.75), 545.8 (0.37)", "r²SCAN, half a hole": "533.5 (1.11), 539.2 (0.88)", "LAK, whole hole": "533.2 (1.01), 538.9 (0.70), 545.8 (0.36)"}, "edge_eV": {"r²SCAN, whole hole": 531.65, "r²SCAN, half a hole": 531.49, "LAK, whole hole": 531.62}, "mean_energy_eV": {"r²SCAN, whole hole": 538.45, "r²SCAN, half a hole": 538.56, "LAK, whole hole": 538.44}}, "absorption_with_the_defect": {"cross-section_in_Mb_at_every_0.5_eV_from_528_eV": {"r²SCAN, whole hole": "0.00 0.00 0.00 0.00 0.02 0.06 0.11 0.23 0.44 0.75 0.96 0.91 0.71 0.63 0.63 0.58 0.55 0.55 0.59 0.62 0.66 0.71 0.71 0.71 0.70 0.67 0.64 0.56 0.45 0.36 0.34 0.35 0.35 0.34 0.36 0.36 0.33 0.30 0.29 0.30 0.33", "r²SCAN, half a hole": "0.00 0.00 0.01 0.03 0.06 0.10 0.18 0.30 0.50 0.76 0.96 0.96 0.84 0.77 0.69 0.66 0.64 0.63 0.63 0.68 0.78 0.83 0.83 0.84 0.85 0.87 0.82 0.70 0.54 0.44 0.43 0.43 0.42 0.42 0.43 0.41 0.36 0.33 0.32 0.35 0.39", "LAK, whole hole": "0.00 0.00 0.00 0.01 0.03 0.06 0.12 0.24 0.46 0.74 0.90 0.85 0.69 0.63 0.64 0.58 0.53 0.53 0.57 0.60 0.62 0.66 0.67 0.67 0.67 0.64 0.61 0.54 0.45 0.38 0.35 0.35 0.34 0.33 0.35 0.36 0.33 0.29 0.29 0.30 0.33"}, "peaks_in_eV_(and_Mb)": {"r²SCAN, whole hole": "533.1 (0.97), 538.7 (0.71), 545.4 (0.37)", "r²SCAN, half a hole": "533.2 (1.00), 540.4 (0.87)", "LAK, whole hole": "533.1 (0.91), 539.7 (0.68), 545.4 (0.36)"}, "edge_eV": {"r²SCAN, whole hole": 531.57, "r²SCAN, half a hole": 531.33, "LAK, whole hole": 531.53}, "mean_energy_eV": {"r²SCAN, whole hole": 538.46, "r²SCAN, half a hole": 538.54, "LAK, whole hole": 538.47}}, "change_from_the_perfect_film_eV": {"edge": {"r²SCAN, whole hole": -0.08, "r²SCAN, half a hole": -0.17, "LAK, whole hole": -0.09}, "mean energy": {"r²SCAN, whole hole": 0.01, "r²SCAN, half a hole": -0.02, "LAK, whole hole": 0.02}}, "run_times": ["r²SCAN ground state, with core levels and field gradients, in VASP, 2 runs (167 to 168 atoms): 529 to 586 s each on 16 vCPUs (AMD EPYC, Intel Xeon).", "r²SCAN single point with a core hole, and its absorption at that density, in VASP, 2 runs (167 to 168 atoms): 1,902 to 2,020 s each on 16 vCPUs (AMD EPYC, Intel Xeon).", "r²SCAN single point with half a core hole, and its absorption at that density, in VASP, 2 runs (167 to 168 atoms): 1,969 to 2,384 s each on 16 vCPUs (Intel Xeon).", "LAK single point with a core hole, and its absorption at that density, in VASP, 2 runs (167 to 168 atoms): 1,621 to 1,715 s each on 16 vCPUs (AMD EPYC, Intel Xeon).", "LAK ground state, with core levels and field gradients, in VASP, 2 runs (167 to 168 atoms): 870 to 913 s each on 16 vCPUs (Intel Xeon)."]}